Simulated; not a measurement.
{"formula": "Eu", "space_group": "Cmme", "property": "magnetic moments under pressure", "method": {"name": "r²SCAN, from cells of slightly less and more volume with the shape and atoms relaxed, at 0 K", "program": "dft", "known_error": "In our tests of r²SCAN on three strongly magnetic metals, the net moment's fall with pressure was within 12% of the measured one in two of them, but three times too small in YFe₂, and in 29 crystals whose d ln m/d ln V was 1 or more, another meta-GGA found no magnetic order in half, and typically differed by a factor of two in the rest."}, "notes": ["The remaining notes are on the crystal's structure and ground state.", "r²SCAN puts Eu's filled 4f levels too high, which narrows the gap of a compound of divalent Eu or closes it, and its volume can be 5% too small.", "r²SCAN can choose the wrong magnetic order in a metal."], "caution": "The crystal's structure or ground state is in some doubt; see the notes after the results.", "structure": {"cell": {"a": 4.588, "b": 6.152, "c": 6.132}, "sites": [["Eu", "4g", 0, 0.25, 0.2346]], "relaxed_in": "r²SCAN", "starting_structure": "a measured one from the Crystallography Open Database"}, "values": {"log_moment_slope_with_log_volume": -0.01, "hydrostatic_bulk_modulus_GPa": 15.2}, "measured": ["The measured bulk modulus is 10.9 ± 0.6 GPa, at room temperature, by x-ray diffraction under pressure, on a polycrystal (Bi et al., arXiv:1012.3782, 2010).", "A bulk modulus that is fitted to volumes under pressure depends on how fast the fit lets it rise with pressure, and can be off by several per cent. At room temperature it also tends to lie below its value at 0 K.", "Measured on Eu (Im-3m): bulk modulus 8.3 GPa.", "Measured on Eu (bcc, Im-3m): bulk modulus 8.3 GPa (300 K)."], "ground_state": {"method": "r²SCAN", "program": "dft", "energy_above_hull_meV_per_atom": 0, "magnetic_order": "antiferromagnetic"}, "notes_on_the_results": {"notes": ["With 2% less and more volume (steps of 0.02 in ln V), and the shape and atoms relaxed, in the same magnetic order, the pressure changes by +0.31 and −0.29 GPa, which is a bulk modulus of 15.2 GPa. Each 1% of volume changes a by 0.41%, b by 0.30% and c by 0.29%.", "The integral of the spin density's size, which is 7.88 μB per atom, changes by +0.01% when squeezed and by −0.03% when stretched, so d ln m/d ln V is −0.01.", "The remaining notes are on the crystal's structure and ground state.", "Its volume ends 8% smaller than in the measured structure from which it began, which is beyond the usual error.", "The crystal's relaxation began in space group Im-3m with 1 atom in the primitive cell, and didn't keep that symmetry.", "A non-collinear magnetic order, of which none was calculated, is likely to be lower."]}, "run_times": {"this_property": ["r²SCAN relaxation in a fixed cell, 8 runs (4 atoms, 1,440 k-points, spin-polarised): from 20 s (1 step) to 35 s (2 steps) on 16 vCPUs (AMD EPYC), summing to 3.5 min."]}}